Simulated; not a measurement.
{"formula": "Rb2InRhO4", "space_group": "P-3m1", "property": "electric field gradients and quadrupole couplings", "method": {"name": "r²SCAN", "program": "dft", "known_error": "In our tests on 74 crystals, 83 quadrupole couplings of various elements lay typically 10% from the measured ones, and within 25% four times in five, though small ones can be far off."}, "notes": ["The gradients are for atoms at rest. Vzz is the tensor's principal value of largest size. A coupling is the size of eQVzz/h, for the isotope's tabulated quadrupole moment Q (Stone, IAEA, INDC(NDS)-0833, 2021). A site's number counts its element's sites in the structure's order.", "Spin–orbit coupling is left out, which can move the gradients at and beside In. In our tests it moved some heavy elements' by next to nothing, and Bi's in Bi₂Se₃ by over half.", "The remaining notes are on the crystal's structure and ground state.", "The gap of an oxide of Zn, Cd, In or tetravalent Sn in r²SCAN is often half the real one."], "values": {"sites": {"Rb": {"Vzz_1e21_V_per_m2": -14.7, "asymmetry": 0.0, "isotope": "87Rb", "quadrupole_coupling_size_MHz": 47.5, "highest_NQR_line_MHz": 23.8}, "In": {"Vzz_1e21_V_per_m2": 5.61, "asymmetry": 0.0, "Vzz_axis": "along c", "isotope": "115In", "quadrupole_coupling_size_MHz": 105, "highest_NQR_line_MHz": 17.4}, "Rh": {"Vzz_1e21_V_per_m2": -4.28, "asymmetry": 0.0}, "O1": {"Vzz_1e21_V_per_m2": -6.51, "asymmetry": 0.0, "isotope": "17O", "quadrupole_coupling_size_MHz": 4.03, "highest_NQR_line_MHz": 1.21}, "O2": {"Vzz_1e21_V_per_m2": -2.62, "asymmetry": 0.0, "isotope": "17O", "quadrupole_coupling_size_MHz": 1.62, "highest_NQR_line_MHz": 0.486}}}, "structure": {"cell": {"a": 3.288, "c": 12.327}, "sites": [["Rb", "2d", "1/3", "2/3", 0.2616], ["In", "1a", 0, 0, 0], ["Rh", "1b", 0, 0, 0.5], ["O", "2d", "1/3", "2/3", 0.5744], ["O", "2d", "1/3", "2/3", 0.9074]], "relaxed_in": "r²SCAN", "starting_structure": "a calculated one from the Open Quantum Materials Database"}, "ground_state": {"method": "r²SCAN", "program": "dft", "energy_above_hull_meV_per_atom": 8, "magnetic_order": "none"}, "notes_on_the_results": {"notes": ["By Löwdin's projections, In's p orbital along the axis of Vzz holds 0.44 electrons, and the two across it 0.41 each on average. These counts move charge from anions to cations, so they compare only between sites with like neighbours, and to about 0.03 electron. In our tests an imbalance of under 0.2 electron followed the gradient poorly."]}, "run_times": {"this_property": ["r²SCAN single point with electric field gradients (8 atoms, 363 k-points): 10 s on 4 vCPUs (Intel Xeon).", "r²SCAN single point (8 atoms, 363 k-points): 12 s on 4 vCPUs (Intel Xeon).", "Together these used 88 vCPU-seconds."]}}